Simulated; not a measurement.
{"material": "amorphous SiO₂/largely crystalline HfO₂ with an oxide layer of 50% Mo and 50% Ta", "family": "dipole layers between amorphous silica and largely crystalline hafnia", "design": {"dopant": "Mo", "codopant": "Ta", "share": 50}, "added_cations_1e14_per_cm2": {"Mo": 3.63, "Ta": 3.63}, "method": "Learned potentials made this structure. NEP89 quenched the two films, and PET-MAD relaxed them, and then, with every mass set to 25 u, melted the middle of the stack at 5000 K, held it at 3200 K for 4.5 ps, cooled it to 1400 K in 9 ps and then to 100 K, and relaxed it. r²SCAN at 500 eV (PAW, Γ point, dipole correction) then relaxed it for up to 12 steps, towards 0.12 eV/Å. Atoms tagged 0 stayed where the potentials put them, and those tagged 2 moved as one body. The undoped stacks' and crystalline oxides' values were calculated beforehand in the DFT code, with the same PAW files. A threshold shift is the vacuum step of a blank, which is the same stack with a layer of HfO₂, less this stack's.", "check_against_measurements": "This method missed its check: for six elements, differences between mean shifts were 0.32 V off, where 0.25 was allowed and predicting no change gives 0.44. That supports a large change's direction, and not its size. The other quantities are unchecked. No measured shift was compared for Mo.", "limits": "There is no silicon channel, gate metal or fixed charge, and the layer was put at the interface by hand. The potentials have no explicit long-range electrostatics. PET-MAD's energies favour large dipoles more than r²SCAN's do, so it probably exaggerates differences between layers. The slab's free faces can set its gap. The melt's height is fixed by an assumed volume for each oxide, which the added thickness mostly repeats.", "note": "This is one small glass. Its step scatters from glass to glass by 0.6 to 1.2 V, depending on the layer, so only the mean of many is a prediction. A state's shares are as the DFT code divides it among the atoms, and another division would give other shares.", "zero_of_the_shifts": "The blank only adds HfO₂ to HfO₂, which should shift nothing, yet its vacuum step lies 0.26 ± 0.05 V from that of the stack with no layer, for an unknown cause. So the zero of these shifts is unsure by about that much, and those from the blank were mostly more negative than the measured ones.", "threshold_shift_of_all_cells_V": {"mean": -0.344, "standard_error": 0.074, "cells": 125, "mean_from_the_stack_with_no_layer": -0.078}, "r2SCAN": {"vacuum_step_hafnia_less_silica_eV": -1.823, "slab_gap_eV": 2.993, "highest_filled_state_shares": {"O": 0.96, "Si": 0.03, "Hf": 0.0, "Ta": 0.0, "Mo": 0.01}, "lowest_empty_state_shares": {"O": 0.36, "Si": 0.01, "Hf": 0.03, "Ta": 0.03, "Mo": 0.57}, "threshold_shift_V": 0.252, "largest_force_left_eV_per_angstrom": 0.085, "dopants": {"Mo": {"effective_coordination_number": 4.0, "oxygen_bond_angstrom": 1.787, "share_of_its_oxygens_on_Si": 0.33, "share_of_its_oxygens_on_Hf": 0.28}, "Ta": {"effective_coordination_number": 5.1, "oxygen_bond_angstrom": 1.942, "share_of_its_oxygens_on_Si": 0.1, "share_of_its_oxygens_on_Hf": 0.65}}, "Si_O_Si_bridges": 44, "oxygens_on_one_Si": 8, "O_O_bonds": 0}, "structure_from_the_learned_potentials": {"cell_angstrom": [10.5, 10.5, 30.0], "elements": "O Si Si O O Si Si O O Si O O O O O O Si Si O O O O O Si O O O O O Si O O Si Si Si O O O O O Si O Si O O Si O Si O O O O O O Si Si Si O Si O Si O O O O O Si Si Si O O O O O O O Hf O O Hf Hf O Hf O Hf O O Hf O O O Hf O O Hf O Hf O O Hf O O O O Hf O O O Hf Hf O O O Hf O Hf O Hf O O O Hf O Hf O Hf O O O Hf O O Hf O O Hf O Hf O O O Hf O O Ta O O O O O O Mo O O Ta Mo Mo O Ta O O O O O O O O O O O Mo O Ta O", "tags": "011101101001001000001100111100000101100011010011010001100011010011011000122121121211212112122221111211222212211222212111211221121211122122112122111111111111111111111111111111", "positions_angstrom": [[3.617, 1.126, 7.23], [10.49, 1.14, 11.502], [7.69, 0.767, 11.659], [7.832, 0.754, 10.028], [2.63, 7.328, 5.403], [6.863, 6.014, 11.575], [3.096, 8.913, 11.143], [6.095, 4.151, 5.64], [6.715, 7.181, 12.691], [1.507, 3.139, 6.026], [9.418, 0.23, 5.857], [2.278, 8.597, 9.777], [2.141, 4.634, 5.787], [0.182, 6.115, 5.849], [6.219, 2.991, 9.989], [10.441, 2.784, 5.694], [6.279, 2.517, 5.831], [1.749, 6.162, 6.179], [7.219, 9.412, 6.709], [8.988, 1.961, 7.78], [4.587, 8.348, 10.974], [9.074, 1.451, 12.212], [2.459, 2.173, 5.129], [8.832, 9.543, 6.81], [6.658, 4.492, 12.133], [1.17, 5.559, 13.624], [10.295, 8.024, 10.362], [10.201, 7.656, 12.894], [9.32, 8.074, 6.414], [2.61, 7.685, 8.499], [4.846, 8.746, 6.17], [6.202, 2.205, 7.43], [6.778, 5.261, 6.631], [7.013, 8.653, 13.298], [9.443, 6.507, 6.785], [10.367, 1.287, 9.902], [7.506, 9.728, 12.157], [1.699, 2.822, 7.621], [9.465, 6.393, 8.417], [7.808, 2.2, 5.379], [0.464, 8.529, 11.782], [5.702, 6.136, 10.467], [3.26, 8.761, 5.947], [10.448, 5.615, 11.193], [5.09, 1.649, 5.114], [9.194, 1.832, 6.155], [3.324, 10.462, 11.524], [10.35, 6.03, 12.799], [9.324, 9.931, 8.308], [8.154, 6.362, 10.682], [3.969, 6.852, 8.813], [2.619, 8.9, 7.424], [6.53, 4.688, 8.131], [0.335, 10.116, 11.903], [5.936, 3.145, 11.561], [3.077, 2.262, 8.257], [6.088, 8.315, 7.076], [6.265, 6.781, 6.586], [9.62, 6.567, 10.062], [1.201, 2.123, 11.976], [3.602, 1.123, 5.599], [6.511, 1.753, 12.186], [8.343, 5.433, 6.286], [1.749, 6.509, 7.787], [5.826, 9.373, 14.155], [8.043, 8.537, 14.584], [5.746, 3.326, 8.508], [9.092, 0.882, 8.995], [5.135, 7.432, 9.744], [5.972, 8.356, 8.709], [3.092, 10.142, 5.096], [4.138, 3.494, 8.357], [4.126, 9.642, 21.034], [0.228, 7.858, 22.88], [0.277, 9.61, 24.835], [9.053, 7.641, 19.264], [1.643, 9.608, 23.36], [8.998, 5.62, 13.64], [2.094, 6.377, 17.357], [6.892, 2.601, 23.378], [10.485, 7.865, 20.746], [5.48, 0.856, 22.89], [7.573, 2.814, 19.325], [6.583, 2.705, 21.199], [9.483, 4.352, 24.47], [9.976, 6.96, 16.304], [8.335, 9.606, 24.9], [10.457, 4.236, 20.72], [1.041, 3.931, 18.976], [8.003, 4.351, 23.092], [3.602, 5.316, 15.102], [6.892, 6.102, 23.378], [3.078, 9.606, 24.894], [8.337, 6.105, 24.9], [1.642, 2.607, 23.357], [6.615, 9.523, 21.219], [5.171, 7.867, 20.813], [4.089, 2.584, 20.959], [9.317, 9.554, 21.028], [6.895, 9.603, 23.374], [1.38, 9.533, 21.178], [6.625, 7.677, 19.365], [5.522, 2.601, 24.851], [5.476, 4.351, 22.892], [1.641, 6.108, 23.36], [2.758, 7.858, 23.076], [1.307, 6.057, 20.941], [8.006, 7.853, 23.087], [9.482, 7.854, 24.47], [5.098, 4.386, 20.808], [6.638, 6.145, 21.324], [5.477, 7.847, 22.891], [8.336, 2.601, 24.904], [9.484, 0.855, 24.469], [5.522, 6.1, 24.851], [2.74, 9.694, 19.494], [0.226, 4.357, 22.879], [5.335, 0.849, 20.767], [9.51, 0.165, 18.869], [1.169, 8.048, 19.052], [0.279, 2.607, 24.836], [2.722, 2.526, 19.429], [6.581, 4.669, 19.378], [4.225, 4.355, 24.472], [5.521, 9.604, 24.841], [10.26, 3.649, 17.37], [5.935, 2.695, 17.965], [2.76, 0.856, 23.074], [9.308, 2.5, 20.57], [4.225, 7.854, 24.472], [4.073, 6.132, 21.054], [3.647, 4.428, 19.267], [10.49, 0.78, 20.71], [2.756, 4.36, 23.076], [0.278, 6.105, 24.837], [7.866, 9.454, 19.51], [0.231, 0.861, 22.878], [4.226, 0.854, 24.471], [1.463, 0.874, 19.356], [1.336, 2.668, 21.213], [8.008, 0.854, 23.084], [2.669, 6.18, 19.368], [3.079, 2.607, 24.887], [3.079, 6.108, 24.892], [6.947, 9.853, 15.736], [6.931, 0.815, 19.47], [3.142, 2.443, 17.351], [2.893, 1.797, 9.793], [3.253, 1.57, 13.492], [4.021, 0.812, 19.175], [4.307, 3.124, 11.738], [4.798, 2.025, 16.787], [8.86, 4.518, 16.164], [9.049, 4.634, 19.056], [1.299, 8.263, 16.988], [2.016, 5.771, 15.329], [3.029, 1.753, 11.833], [7.677, 9.418, 17.398], [9.512, 0.616, 16.988], [2.045, 8.231, 12.156], [7.12, 6.548, 16.052], [5.384, 0.278, 16.424], [2.58, 9.471, 17.411], [0.337, 1.844, 16.635], [1.909, 7.659, 15.266], [5.071, 2.863, 15.36], [8.173, 0.732, 15.529], [10.464, 9.55, 16.517], [1.117, 4.389, 16.054], [9.252, 6.03, 21.159], [8.657, 6.145, 15.466], [3.773, 7.856, 19.275], [7.874, 6.15, 19.81], [8.692, 2.332, 17.735]]}, "structure_after_r2SCAN": {"cell_angstrom": [10.5, 10.5, 30.0], "elements": "O Si Si O O Si Si O O Si O O O O O O Si Si O O O O O Si O O O O O Si O O Si Si Si O O O O O Si O Si O O Si O Si O O O O O O Si Si Si O Si O Si O O O O O Si Si Si O O O O O O O Hf O O Hf Hf O Hf O Hf O O Hf O O O Hf O O Hf O Hf O O Hf O O O O Hf O O O Hf Hf O O O Hf O Hf O Hf O O O Hf O Hf O Hf O O O Hf O O Hf O O Hf O Hf O O O Hf O O Ta O O O O O O Mo O O Ta Mo Mo O Ta O O O O O O O O O O O Mo O Ta O", "tags": "011101101001001000001100111100000101100011010011010001100011010011011000122121121211212112122221111211222212211222212111211221121211122122112122111111111111111111111111111111", "positions_angstrom": [[3.617, 1.126, 7.23], [10.502, 1.039, 11.511], [7.694, 0.67, 11.629], [7.83, 0.738, 10.006], [2.63, 7.328, 5.403], [6.871, 5.894, 11.494], [3.151, 8.863, 11.153], [6.095, 4.151, 5.64], [6.677, 7.04, 12.607], [1.507, 3.139, 6.026], [9.418, 0.23, 5.857], [2.31, 8.587, 9.792], [2.141, 4.634, 5.787], [0.182, 6.115, 5.849], [6.209, 2.933, 9.974], [10.441, 2.784, 5.694], [6.279, 2.517, 5.831], [1.749, 6.162, 6.179], [7.219, 9.412, 6.709], [8.988, 1.961, 7.78], [4.628, 8.264, 10.992], [9.078, 1.314, 12.226], [2.459, 2.173, 5.129], [8.832, 9.543, 6.81], [6.677, 4.39, 12.087], [1.163, 5.304, 13.495], [10.344, 7.943, 10.371], [10.278, 7.504, 12.88], [9.32, 8.074, 6.414], [2.61, 7.685, 8.499], [4.846, 8.746, 6.17], [6.202, 2.205, 7.43], [6.778, 5.261, 6.631], [6.983, 8.513, 13.17], [9.443, 6.507, 6.785], [10.368, 1.235, 9.918], [7.503, 9.611, 12.068], [1.699, 2.822, 7.621], [9.465, 6.393, 8.417], [7.808, 2.2, 5.379], [0.525, 8.43, 11.791], [5.734, 6.053, 10.369], [3.26, 8.761, 5.947], [10.468, 5.506, 11.109], [5.09, 1.649, 5.114], [9.194, 1.832, 6.155], [3.388, 10.418, 11.487], [10.363, 5.879, 12.714], [9.324, 9.931, 8.308], [8.18, 6.298, 10.663], [3.969, 6.852, 8.813], [2.619, 8.9, 7.424], [6.53, 4.688, 8.131], [0.364, 10.017, 11.904], [5.933, 3.043, 11.547], [3.077, 2.262, 8.257], [6.088, 8.315, 7.076], [6.265, 6.781, 6.586], [9.643, 6.509, 10.041], [1.199, 2.033, 11.984], [3.602, 1.123, 5.599], [6.51, 1.649, 12.16], [8.343, 5.433, 6.286], [1.749, 6.509, 7.787], [5.769, 9.195, 14.007], [7.996, 8.338, 14.459], [5.746, 3.326, 8.508], [9.096, 0.877, 8.99], [5.158, 7.391, 9.727], [5.972, 8.356, 8.709], [3.092, 10.142, 5.096], [4.138, 3.494, 8.357], [4.025, 9.259, 20.868], [0.107, 7.464, 22.708], [0.156, 9.215, 24.662], [8.973, 7.266, 19.109], [1.522, 9.213, 23.188], [8.987, 5.462, 13.514], [2.028, 6.01, 17.207], [6.77, 2.206, 23.206], [10.39, 7.493, 20.579], [5.359, 0.461, 22.718], [7.49, 2.432, 19.168], [6.47, 2.322, 21.028], [9.362, 3.957, 24.298], [9.924, 6.669, 16.193], [8.214, 9.211, 24.728], [10.363, 3.852, 20.549], [0.944, 3.54, 18.795], [7.882, 3.956, 22.919], [3.578, 4.952, 14.949], [6.77, 5.707, 23.206], [2.957, 9.211, 24.722], [8.216, 5.711, 24.728], [1.521, 2.212, 23.185], [6.507, 9.131, 21.048], [5.078, 7.484, 20.638], [3.98, 2.197, 20.786], [9.218, 9.175, 20.873], [6.774, 9.208, 23.201], [1.273, 9.144, 21.01], [6.538, 7.294, 19.198], [5.4, 2.207, 24.678], [5.355, 3.956, 22.72], [1.52, 5.713, 23.187], [2.636, 7.464, 22.904], [1.203, 5.672, 20.765], [7.885, 7.458, 22.914], [9.36, 7.459, 24.298], [5.0, 3.99, 20.628], [6.533, 5.761, 21.152], [5.356, 7.452, 22.719], [8.215, 2.206, 24.731], [9.362, 0.46, 24.296], [5.401, 5.705, 24.678], [2.649, 9.313, 19.335], [0.105, 3.962, 22.706], [5.229, 0.471, 20.59], [9.414, -0.181, 18.73], [1.081, 7.685, 18.883], [0.158, 2.212, 24.663], [2.627, 2.144, 19.242], [6.511, 4.29, 19.223], [4.104, 3.96, 24.3], [5.4, 9.209, 24.669], [10.188, 3.308, 17.176], [5.787, 2.315, 17.918], [2.639, 0.461, 22.902], [9.21, 2.124, 20.416], [4.104, 7.46, 24.3], [3.977, 5.744, 20.883], [3.554, 4.048, 19.1], [10.397, 0.407, 20.546], [2.635, 3.965, 22.904], [0.156, 5.711, 24.664], [7.779, 9.08, 19.362], [0.11, 0.466, 22.706], [4.105, 0.459, 24.298], [1.369, 0.492, 19.192], [1.23, 2.29, 21.037], [7.887, 0.459, 22.911], [2.588, 5.798, 19.218], [2.958, 2.212, 24.714], [2.958, 5.714, 24.719], [6.861, 9.565, 15.625], [6.848, 0.434, 19.328], [3.049, 2.116, 17.167], [2.893, 1.786, 9.794], [3.238, 1.474, 13.49], [3.918, 0.433, 19.004], [4.316, 3.067, 11.767], [4.719, 1.702, 16.646], [8.771, 4.234, 16.008], [8.981, 4.278, 18.894], [1.246, 7.919, 16.829], [2.002, 5.424, 15.202], [3.032, 1.689, 11.831], [7.606, 9.083, 17.266], [9.44, 0.282, 16.851], [2.108, 8.169, 12.169], [7.078, 6.334, 15.936], [5.279, -0.037, 16.31], [2.548, 9.097, 17.258], [0.264, 1.509, 16.477], [1.893, 7.314, 15.133], [5.115, 2.57, 15.267], [8.092, 0.439, 15.42], [10.428, 9.233, 16.396], [1.052, 4.048, 15.874], [9.148, 5.651, 21.012], [8.601, 5.878, 15.347], [3.687, 7.472, 19.113], [7.789, 5.771, 19.655], [8.614, 1.998, 17.574]]}, "run_times": ["melt and quench of 2 cells with the learned potential PET-MAD, 64 runs (174 atoms): 3,138 to 5,772 s each on 4 vCPUs (AMD EPYC, Intel Xeon).", "r²SCAN relaxation, 128 runs (174 atoms): 139 to 947 s each on 16 vCPUs (AMD EPYC, Intel Xeon).", "HSE06 single point, 4 runs (174 atoms): 534 to 1,585 s each on 16 vCPUs (AMD EPYC, Intel Xeon)."]}